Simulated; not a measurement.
{"material": "amorphous Al₁O₀.₆N₀.₆ on Ge", "family": "amorphous insulators on silicon, germanium and other cubic channels", "design": {"channel": "Ge", "host": "Al", "guest": "Al", "share": 0.2, "nitrogen": 0.5}, "what": "one periodic stack of amorphous Al₁O₀.₆N₀.₆ and Ge(001), with two interfaces", "formula": "Al76Ge88N52O52", "method": "A stack is periodic, with two abrupt interfaces on Ge(001), and has no native oxide, interlayer, hydrogen or fixed charge. The insulator has just enough extra anions to take the electrons of the faces' cut bonds. The insulator was melted and quenched between the faces by the learned potential PET-MAD, with every mass set to 25 u, under restraints that keep the channel whole, its back bonds free of anions, the anions apart and the film unpolarised. Then r²SCAN relaxed it for up to about eight steps at one k-point, with the channel's inner planes held, and lined up the two sides by the potentials at their atoms. The insulator's edges are medians over 6 cells of the glass alone, which PET-MAD quenched and r²SCAN relaxed. They are from PBE0 with 1/ε∞ of exact exchange, in one snapshot of PET-MAD's zero-point and 300 K vibrations. The channel's edges are HSE06's at r²SCAN's lattice, with the valence edge raised as spin–orbit coupling raises r²SCAN's. The code is our DFT code, but for the channel's lattice and spin–orbit shift and the glass's ε∞, which are VASP's.", "check_against_measurements": {"summary": "This method failed its check, against internal photoemission from one group on 12 channels and photoemission from seven groups on silicon. Between channels, a change in the insulator's conduction edge over the channel's valence edge was 0.68 eV off (root mean square), where 0.5 was allowed and predicting no change gives 0.70. A change of insulator was 0.69 eV off for electrons, against 0.64, and 0.87 for holes, against 0.92. Without silica, both were about twice as far off as predicting no change. Against internal photoemission, the conduction edges of insulators other than silica lay 0.5 eV too low on silicon, on average, and 0.5 eV too high on germanium. Barriers for holes were 0.7 eV too high on average, and Al₂O₃'s and HfO₂'s on silicon 0.9 to 2.3 eV too high. Nine of the alloy channels weren't compared, SiGe among them. The channel's gap, which the barrier for electrons subtracts, is unchecked, as are the density, the permittivity and the bonds.", "properties": {}}, "caveats": ["The potential feels no long-range field, and it sets where the ions near the interface end up, and so the interface's dipole. Melting eight pairs again in r²SCAN moved their mean barriers by up to 0.7 eV, and the standard errors leave that out.", "A stack has a gap if r²SCAN gives it over 0.3 eV at its one k-point. The others are averaged in, and the mean is unsound if they are the majority.", "By our own rule, a cell is partly crystallised if its cations' strongest Bragg peak is over half a perfect crystal's. Glassy ones have 0.15 to 0.4 of it, and some lie between.", "The hybrid's gaps of these glasses can miss those of real films by about 2 eV either way. Silica's is 9.9 eV against a measured 8.9 (Afanas'ev and Stesmans, 2000)."], "against_photoemission": "This very pair wasn't compared. In the check's Al₂O₃ on Ge, the insulator's conduction edge over the channel's valence edge is 0.58 eV above one group's measured value, and the barrier for holes is 0.48 eV above what follows from that group's gap of the insulator. Nitrogen moves the valence edge, and this design may miss by another amount.", "this_stack": {"electron_barrier_ev": null, "hole_barrier_ev": null, "r2scan_gap_at_one_k_point_ev": 0.05}, "mean_of_all_stacks": {"electron_barrier_ev": null, "hole_barrier_ev": null, "percent_with_a_gap": 20.0}, "partly_crystallised": false, "strongest_bragg_peak_of_the_cations": 0.184, "mean_atom_of_the_channel_faces": {"bonds_to_insulator_anions": 1.625, "bonds_to_insulator_cations": 0.188, "bonds_along_the_face": 0.25, "share_with_under_four_bonds": 0.188}, "largest_force_left_ev_angstrom": 1.169, "quench_ps": 13.8, "structure_from_learned_potential": {"lattice_angstrom": [[11.361, 0.0, 0.0], [0.0, 11.361, 0.0], [0.0, 0.0, 33.013]], "sites_fractional": [["Ge", 0.9519, 0.9533, 0.4302], ["Ge", 0.3035, 0.2864, 0.433], ["Ge", 0.9767, 0.4717, 0.4332], ["Ge", 0.2633, 0.7994, 0.4388], ["Ge", 0.4884, 0.988, 0.4175], ["Ge", 0.8317, 0.2967, 0.4423], ["Ge", 0.5032, 0.5004, 0.4266], ["Ge", 0.7941, 0.7955, 0.428], ["Ge", 0.1323, 0.373, 0.3917], ["Ge", 0.381, 0.1429, 0.3818], ["Ge", 0.1239, 0.8841, 0.3886], ["Ge", 0.3699, 0.6403, 0.3918], ["Ge", 0.6467, 0.3724, 0.3916], ["Ge", 0.8778, 0.129, 0.3925], ["Ge", 0.6327, 0.8658, 0.3822], ["Ge", 0.8816, 0.6262, 0.3895], ["Ge", 0.0059, 0.2483, 0.3466], ["Ge", 0.2508, 0.0066, 0.3443], ["Ge", 0.006, 0.7504, 0.3452], ["Ge", 0.2503, 0.5059, 0.3473], ["Ge", 0.5165, 0.2608, 0.3433], ["Ge", 0.7523, 0.0081, 0.3445], ["Ge", 0.4974, 0.7458, 0.3434], ["Ge", 0.7544, 0.504, 0.3456], ["Ge", 0.125, 0.125, 0.3011], ["Ge", 0.375, 0.375, 0.3011], ["Ge", 0.125, 0.625, 0.3011], ["Ge", 0.375, 0.875, 0.3011], ["Ge", 0.625, 0.125, 0.3011], ["Ge", 0.875, 0.375, 0.3011], ["Ge", 0.625, 0.625, 0.3011], ["Ge", 0.875, 0.875, 0.3011], ["Ge", 0.0, 0.0, 0.2581], ["Ge", 0.25, 0.25, 0.2581], ["Ge", 0.0, 0.5, 0.2581], ["Ge", 0.25, 0.75, 0.2581], ["Ge", 0.5, 0.0, 0.2581], ["Ge", 0.75, 0.25, 0.2581], ["Ge", 0.5, 0.5, 0.2581], ["Ge", 0.75, 0.75, 0.2581], ["Ge", 0.125, 0.375, 0.2151], ["Ge", 0.375, 0.125, 0.2151], ["Ge", 0.125, 0.875, 0.2151], ["Ge", 0.375, 0.625, 0.2151], ["Ge", 0.625, 0.375, 0.2151], ["Ge", 0.875, 0.125, 0.2151], ["Ge", 0.625, 0.875, 0.2151], ["Ge", 0.875, 0.625, 0.2151], ["Ge", 0.0, 0.25, 0.1721], ["Ge", 0.25, 0.0, 0.1721], ["Ge", 0.0, 0.75, 0.1721], ["Ge", 0.25, 0.5, 0.1721], ["Ge", 0.5, 0.25, 0.1721], ["Ge", 0.75, 0.0, 0.1721], ["Ge", 0.5, 0.75, 0.1721], ["Ge", 0.75, 0.5, 0.1721], ["Ge", 0.125, 0.125, 0.1291], ["Ge", 0.375, 0.375, 0.1291], ["Ge", 0.125, 0.625, 0.1291], ["Ge", 0.375, 0.875, 0.1291], ["Ge", 0.625, 0.125, 0.1291], ["Ge", 0.875, 0.375, 0.1291], ["Ge", 0.625, 0.625, 0.1291], ["Ge", 0.875, 0.875, 0.1291], ["Ge", 0.9999, 0.0049, 0.0846], ["Ge", 0.2428, 0.2575, 0.0875], ["Ge", 0.0042, 0.4988, 0.0833], ["Ge", 0.254, 0.7505, 0.0845], ["Ge", 0.5076, 0.9932, 0.0854], ["Ge", 0.7473, 0.2525, 0.0869], ["Ge", 0.5008, 0.5054, 0.0869], ["Ge", 0.7505, 0.7492, 0.0831], ["Ge", 0.1159, 0.3628, 0.0358], ["Ge", 0.3753, 0.1279, 0.0512], ["Ge", 0.1474, 0.8967, 0.0431], ["Ge", 0.3925, 0.6347, 0.041], ["Ge", 0.6344, 0.3902, 0.0462], ["Ge", 0.862, 0.1282, 0.0423], ["Ge", 0.616, 0.8623, 0.0363], ["Ge", 0.892, 0.6354, 0.0402], ["Ge", 0.9482, 0.266, 0.9897], ["Ge", 0.2029, 0.0948, 0.0081], ["Ge", 0.0174, 0.7841, 0.999], ["Ge", 0.2809, 0.4806, 0.0034], ["Ge", 0.4972, 0.2615, 0.0117], ["Ge", 0.7749, 0.9687, 0.9977], ["Ge", 0.495, 0.7437, 0.9795], ["Ge", 0.7721, 0.4943, 1.0], ["N", 0.8579, 0.3913, 0.968], ["Al", 0.3604, 0.9871, 0.9369], ["Al", 0.2643, 0.1196, 0.8498], ["N", 0.1401, 0.3144, 0.5462], ["N", 0.1571, 0.6659, 0.6254], ["O", 0.4436, 0.3896, 0.7623], ["Al", 0.5239, 0.68, 0.56], ["O", 0.8294, 0.3296, 0.6494], ["Al", 0.5728, 0.0941, 0.6395], ["Al", 0.6499, 0.67, 0.4944], ["Al", 0.8207, 0.3184, 0.5449], ["O", 0.0067, 0.5623, 0.9181], ["N", 0.9638, 0.9003, 0.8974], ["Al", 0.0195, 0.7249, 0.901], ["N", 0.7395, 0.0279, 0.5241], ["N", 0.184, 0.2777, 0.7473], ["Al", 0.4219, 0.0719, 0.5774], ["N", 0.0053, 0.088, 0.5516], ["Al", 0.8055, 0.2362, 0.7528], ["O", 0.5424, 0.6486, 0.8989], ["Al", 0.2604, 0.6392, 0.8338], ["N", 0.9776, 0.9007, 0.7098], ["O", 0.9775, 0.7587, 0.5219], ["N", 0.6422, 0.2534, 0.7473], ["Al", 0.4748, 0.8438, 0.6459], ["N", 0.192, 0.7543, 0.7996], ["Al", 0.4789, 0.9928, 0.8713], ["N", 0.413, 0.3472, 0.5507], ["Al", 0.1873, 0.9134, 0.7935], ["N", 0.0008, 0.6317, 0.7676], ["O", 0.519, 0.7559, 0.5107], ["Al", 0.6213, 0.0824, 0.7309], ["O", 0.9423, 0.1399, 0.7518], ["N", 0.4378, 0.9946, 0.6295], ["Al", 0.5527, 0.3076, 0.5708], ["O", 0.5512, 0.1587, 0.5896], ["Al", 0.1823, 0.6367, 0.7572], ["O", 0.5461, 0.6071, 0.7508], ["N", 0.6798, 0.2016, 0.8955], ["N", 0.1744, 0.7785, 0.4823], ["Al", 0.6763, 0.3629, 0.7978], ["O", 0.3438, 0.8366, 0.9539], ["N", 0.034, 0.5136, 0.4806], ["N", 0.7374, 0.9841, 0.7148], ["Al", 0.0049, 0.0102, 0.8563], ["N", 0.8972, 0.3655, 0.7342], ["N", 0.096, 0.4143, 0.676], ["Al", 0.1903, 0.3638, 0.7975], ["O", 0.8583, 0.9084, 0.5742], ["Al", 0.8436, 0.2016, 0.9077], ["Al", 0.8892, 0.0993, 0.5119], ["N", 0.9332, 0.3286, 0.8881], ["Al", 0.5967, 0.6522, 0.6437], ["Al", 0.0841, 0.0093, 0.6794], ["Al", 0.8465, 0.6675, 0.6429], ["Al", 0.6808, 0.6396, 0.9199], ["Al", 0.9297, 0.2624, 0.837], ["N", 0.2752, 0.1432, 0.5888], ["O", 0.4309, 0.2573, 0.907], ["O", 0.2515, 0.5689, 0.9589], ["Al", 0.2096, 0.3079, 0.6904], ["Al", 0.2776, 0.3187, 0.5767], ["O", 0.7111, 0.9617, 0.8511], ["N", 0.3277, 0.1963, 0.4768], ["N", 0.6733, 0.7186, 0.8202], ["Al", 0.4967, 0.8948, 0.4938], ["Al", 0.0955, 0.8954, 0.515], ["Al", 0.0731, 0.2456, 0.9037], ["N", 0.757, 0.7815, 0.4801], ["O", 0.6051, 0.5772, 0.4558], ["O", 0.2959, 0.2643, 0.8257], ["O", 0.3034, 0.0068, 0.8107], ["N", 0.9345, 0.5936, 0.6804], ["Al", 0.8913, 0.4594, 0.9144], ["Al", 0.7956, 0.9059, 0.8954], ["O", 0.6807, 0.5837, 0.9696], ["Al", 0.7605, 0.0348, 0.5786], ["Al", 0.2526, 0.1331, 0.737], ["N", 0.4572, 0.0181, 0.5266], ["Al", 0.9494, 0.9982, 0.9432], ["O", 0.0947, 0.866, 0.5727], ["O", 0.2932, 0.1132, 0.9594], ["O", 0.389, 0.6248, 0.5716], ["O", 0.8063, 0.8098, 0.6607], ["Al", 0.4845, 0.2715, 0.7212], ["Al", 0.6881, 0.6343, 0.7706], ["O", 0.7757, 0.5431, 0.8902], ["Al", 0.9263, 0.4804, 0.7766], ["O", 0.5842, 0.1723, 0.9812], ["N", 0.3759, 0.916, 0.4533], ["N", 0.7704, 0.5086, 0.7973], ["O", 0.3281, 0.0124, 0.8859], ["N", 0.4078, 0.3987, 0.4529], ["Al", 0.4352, 0.3056, 0.4994], ["Al", 0.9485, 0.715, 0.7207], ["O", 0.1618, 0.0076, 0.7499], ["N", 0.5125, 0.1193, 0.8377], ["Al", 0.0244, 0.7482, 0.8077], ["O", 0.5162, 0.0004, 0.9245], ["N", 0.7255, 0.5658, 0.6284], ["Al", 0.1518, 0.1516, 0.5473], ["O", 0.5008, 0.8587, 0.846], ["N", 0.7309, 0.0594, 0.6336], ["O", 0.1883, 0.9253, 0.6513], ["O", 0.572, 0.9646, 0.7743], ["O", 0.9409, 0.6913, 0.8503], ["Al", 0.3277, 0.045, 0.4911], ["N", 0.1823, 0.3517, 0.9229], ["O", 0.5842, 0.0048, 0.4615], ["N", 0.2399, 0.5152, 0.7961], ["O", 0.3592, 0.7721, 0.6725], ["Al", 0.9327, 0.423, 0.6836], ["N", 0.8511, 0.2516, 0.4942], ["N", 0.8821, 0.1108, 0.863], ["Al", 0.4486, 0.0454, 0.7923], ["Al", 0.8539, 0.1771, 0.6311], ["Al", 0.2101, 0.7735, 0.6627], ["Al", 0.6027, 0.0944, 0.5071], ["Al", 0.5288, 0.7001, 0.8504], ["Al", 0.0945, 0.5742, 0.6669], ["N", 0.965, 0.0533, 0.6423], ["N", 0.0233, 0.3568, 0.8035], ["N", 0.7689, 0.0176, 0.9429], ["O", 0.5802, 0.2456, 0.5094], ["N", 0.9593, 0.9667, 0.4859], ["N", 0.9248, 0.9132, 0.9911], ["O", 0.293, 0.4384, 0.6142], ["Al", 0.2397, 0.7227, 0.9374], ["Al", 0.4057, 0.5411, 0.7752], ["O", 0.1948, 0.0208, 0.5149], ["O", 0.7813, 0.7225, 0.7381], ["Al", 0.7975, 0.571, 0.5716], ["O", 0.9095, 0.6671, 0.594], ["Al", 0.4535, 0.6708, 0.7059], ["O", 0.7539, 0.7696, 0.9114], ["O", 0.832, 0.1933, 0.5783], ["O", 0.6969, 0.3716, 0.5723], ["Al", 0.254, 0.5799, 0.5876], ["Al", 0.8431, 0.9658, 0.6712], ["N", 0.5747, 0.7679, 0.685], ["Al", 0.0848, 0.6555, 0.5008], ["Al", 0.542, 0.2513, 0.8723], ["Al", 0.8491, 0.8633, 0.5179], ["N", 0.0915, 0.7639, 0.9524], ["N", 0.4094, 0.1567, 0.7557], ["N", 0.6698, 0.6181, 0.545], ["Al", 0.9937, 0.9892, 0.7563], ["N", 0.1297, 0.5873, 0.55], ["N", 0.1146, 0.132, 0.8656], ["Al", 0.2809, 0.058, 0.6389], ["N", 0.0212, 0.9214, 0.8073], ["N", 0.2076, 0.1371, 0.6817], ["O", 0.5417, 0.1477, 0.6881], ["Al", 0.7293, 0.1239, 0.8449], ["O", 0.5487, 0.3502, 0.8302], ["N", 0.9786, 0.1652, 0.9462], ["Al", 0.0258, 0.2781, 0.7529], ["O", 0.5528, 0.3646, 0.6277], ["O", 0.3336, 0.6262, 0.7366], ["O", 0.9001, 0.4513, 0.5536], ["N", 0.7833, 0.2456, 0.8098], ["Al", 0.7032, 0.4076, 0.6262], ["O", 0.4795, 0.5631, 0.665], ["Al", 0.056, 0.4466, 0.5338], ["Al", 0.1586, 0.5118, 0.916], ["Al", 0.9944, 0.9752, 0.591], ["Al", 0.3151, 0.275, 0.9387], ["Al", 0.6294, 0.1049, 0.9367], ["Al", 0.7082, 0.8259, 0.7056], ["Al", 0.0561, 0.7086, 0.5798], ["Al", 0.421, 0.4305, 0.6459], ["O", 0.3759, 0.3507, 0.984], ["Al", 0.7959, 0.6203, 0.8423], ["O", 0.4182, 0.6282, 0.8237], ["N", 0.2002, 0.6557, 0.8867], ["O", 0.1374, 0.6936, 0.7049], ["O", 0.3721, 0.3356, 0.6856], ["Al", 0.6338, 0.876, 0.815], ["O", 0.5464, 0.7578, 0.6069], ["Al", 0.4338, 0.275, 0.7991]]}, "structure_after_r2scan": {"lattice_angstrom": [[11.361, 0.0, 0.0], [0.0, 11.361, 0.0], [0.0, 0.0, 33.013]], "sites_fractional": [["Ge", 0.9446, 0.9447, 0.4313], ["Ge", 0.2925, 0.2809, 0.4331], ["Ge", 0.964, 0.4613, 0.4343], ["Ge", 0.2543, 0.7889, 0.439], ["Ge", 0.4798, 0.9776, 0.4182], ["Ge", 0.8243, 0.287, 0.4436], ["Ge", 0.4949, 0.4914, 0.4272], ["Ge", 0.7851, 0.7894, 0.4288], ["Ge", 0.1261, 0.3698, 0.39], ["Ge", 0.3783, 0.1357, 0.3823], ["Ge", 0.1178, 0.8797, 0.3882], ["Ge", 0.3645, 0.6342, 0.3908], ["Ge", 0.6422, 0.367, 0.3905], ["Ge", 0.8731, 0.1239, 0.3923], ["Ge", 0.627, 0.8609, 0.382], ["Ge", 0.8786, 0.6207, 0.3893], ["Ge", 0.0, 0.2444, 0.3462], ["Ge", 0.2469, 0.0024, 0.3447], ["Ge", 0.0018, 0.7468, 0.3451], ["Ge", 0.2467, 0.5017, 0.3467], ["Ge", 0.5115, 0.2573, 0.3439], ["Ge", 0.7485, 0.0035, 0.3449], ["Ge", 0.4928, 0.7417, 0.3433], ["Ge", 0.7508, 0.5009, 0.3454], ["Ge", 0.125, 0.125, 0.3011], ["Ge", 0.375, 0.375, 0.3011], ["Ge", 0.125, 0.625, 0.3011], ["Ge", 0.375, 0.875, 0.3011], ["Ge", 0.625, 0.125, 0.3011], ["Ge", 0.875, 0.375, 0.3011], ["Ge", 0.625, 0.625, 0.3011], ["Ge", 0.875, 0.875, 0.3011], ["Ge", 0.0, 0.0, 0.2581], ["Ge", 0.25, 0.25, 0.2581], ["Ge", 0.0, 0.5, 0.2581], ["Ge", 0.25, 0.75, 0.2581], ["Ge", 0.5, 0.0, 0.2581], ["Ge", 0.75, 0.25, 0.2581], ["Ge", 0.5, 0.5, 0.2581], ["Ge", 0.75, 0.75, 0.2581], ["Ge", 0.125, 0.375, 0.2151], ["Ge", 0.375, 0.125, 0.2151], ["Ge", 0.125, 0.875, 0.2151], ["Ge", 0.375, 0.625, 0.2151], ["Ge", 0.625, 0.375, 0.2151], ["Ge", 0.875, 0.125, 0.2151], ["Ge", 0.625, 0.875, 0.2151], ["Ge", 0.875, 0.625, 0.2151], ["Ge", 0.0, 0.25, 0.1721], ["Ge", 0.25, 0.0, 0.1721], ["Ge", 0.0, 0.75, 0.1721], ["Ge", 0.25, 0.5, 0.1721], ["Ge", 0.5, 0.25, 0.1721], ["Ge", 0.75, 0.0, 0.1721], ["Ge", 0.5, 0.75, 0.1721], ["Ge", 0.75, 0.5, 0.1721], ["Ge", 0.125, 0.125, 0.1291], ["Ge", 0.375, 0.375, 0.1291], ["Ge", 0.125, 0.625, 0.1291], ["Ge", 0.375, 0.875, 0.1291], ["Ge", 0.625, 0.125, 0.1291], ["Ge", 0.875, 0.375, 0.1291], ["Ge", 0.625, 0.625, 0.1291], ["Ge", 0.875, 0.875, 0.1291], ["Ge", 0.9981, 0.0026, 0.0837], ["Ge", 0.2394, 0.2587, 0.0878], ["Ge", 0.0014, 0.5005, 0.0832], ["Ge", 0.2516, 0.7512, 0.0839], ["Ge", 0.5031, 0.9945, 0.0859], ["Ge", 0.744, 0.254, 0.0877], ["Ge", 0.4972, 0.5056, 0.0888], ["Ge", 0.7526, 0.7483, 0.0847], ["Ge", 0.1065, 0.3623, 0.0354], ["Ge", 0.3636, 0.122, 0.0513], ["Ge", 0.1352, 0.8844, 0.0394], ["Ge", 0.3897, 0.6294, 0.0422], ["Ge", 0.6219, 0.3856, 0.0473], ["Ge", 0.8525, 0.1251, 0.0432], ["Ge", 0.6106, 0.8522, 0.041], ["Ge", 0.8852, 0.6336, 0.0389], ["Ge", 0.9285, 0.2674, 0.9913], ["Ge", 0.1887, 0.0875, 0.0097], ["Ge", 0.9986, 0.7819, 0.9921], ["Ge", 0.2702, 0.4809, 0.0052], ["Ge", 0.4788, 0.2614, 0.0136], ["Ge", 0.756, 0.967, 0.002], ["Ge", 0.517, 0.7197, 0.9863], ["Ge", 0.7544, 0.4943, 0.0026], ["N", 0.8324, 0.3889, 0.9686], ["Al", 0.3329, 0.984, 0.9352], ["Al", 0.2363, 0.1194, 0.8473], ["N", 0.1288, 0.3006, 0.5469], ["N", 0.1439, 0.6526, 0.6254], ["O", 0.4308, 0.3766, 0.7619], ["Al", 0.5103, 0.6659, 0.5598], ["O", 0.8158, 0.3152, 0.6494], ["Al", 0.5609, 0.0795, 0.6404], ["Al", 0.6393, 0.6598, 0.4949], ["Al", 0.8077, 0.3045, 0.5459], ["O", 0.9976, 0.5313, 0.9193], ["N", 0.9149, 0.9507, 0.8942], ["Al", 0.0178, 0.6714, 0.8969], ["N", 0.7305, 0.0145, 0.5241], ["N", 0.1697, 0.2647, 0.7463], ["Al", 0.411, 0.0604, 0.5774], ["N", 0.9957, 0.0769, 0.5518], ["Al", 0.7939, 0.2189, 0.7545], ["O", 0.5278, 0.6316, 0.8981], ["Al", 0.245, 0.6231, 0.8327], ["N", 0.9638, 0.8876, 0.7085], ["O", 0.9696, 0.7466, 0.5219], ["N", 0.6309, 0.2377, 0.75], ["Al", 0.4604, 0.831, 0.6458], ["N", 0.1772, 0.7429, 0.7999], ["Al", 0.4558, 0.9877, 0.8709], ["N", 0.4055, 0.3272, 0.5496], ["Al", 0.1738, 0.9014, 0.7928], ["N", 0.9862, 0.6212, 0.7675], ["O", 0.508, 0.7443, 0.5109], ["Al", 0.6076, 0.0705, 0.7317], ["O", 0.9313, 0.1273, 0.7516], ["N", 0.4256, 0.9822, 0.6293], ["Al", 0.5364, 0.2986, 0.5768], ["O", 0.5388, 0.1476, 0.5905], ["Al", 0.1683, 0.625, 0.7566], ["O", 0.5319, 0.5952, 0.751], ["N", 0.6576, 0.196, 0.8961], ["N", 0.1655, 0.764, 0.4821], ["Al", 0.6692, 0.3488, 0.8002], ["O", 0.3039, 0.8387, 0.9462], ["N", 0.022, 0.5001, 0.4816], ["N", 0.7224, 0.9716, 0.714], ["Al", 0.9858, 0.0111, 0.8493], ["N", 0.8803, 0.352, 0.7345], ["N", 0.0811, 0.4006, 0.6746], ["Al", 0.1778, 0.3542, 0.7955], ["O", 0.8493, 0.8964, 0.5743], ["Al", 0.8177, 0.2014, 0.9072], ["Al", 0.8778, 0.0875, 0.5123], ["N", 0.9117, 0.3193, 0.8864], ["Al", 0.5825, 0.6401, 0.6439], ["Al", 0.0717, 0.997, 0.679], ["Al", 0.8331, 0.6543, 0.643], ["Al", 0.663, 0.634, 0.9207], ["Al", 0.9322, 0.2548, 0.8364], ["N", 0.2643, 0.1313, 0.5887], ["O", 0.4127, 0.2571, 0.9076], ["O", 0.2317, 0.5659, 0.9599], ["Al", 0.1939, 0.2939, 0.6898], ["Al", 0.2687, 0.3045, 0.5764], ["O", 0.6745, 0.9528, 0.8554], ["N", 0.3138, 0.187, 0.476], ["N", 0.6559, 0.7091, 0.8212], ["Al", 0.4822, 0.8827, 0.4943], ["Al", 0.0863, 0.8788, 0.5153], ["Al", 0.0513, 0.2407, 0.9047], ["N", 0.7489, 0.7703, 0.4808], ["O", 0.5962, 0.5747, 0.454], ["O", 0.2826, 0.257, 0.8244], ["O", 0.2846, 0.0008, 0.8102], ["N", 0.92, 0.5797, 0.6806], ["Al", 0.8712, 0.4447, 0.9159], ["Al", 0.756, 0.9067, 0.9006], ["O", 0.6542, 0.5901, 0.973], ["Al", 0.7488, 0.0204, 0.5785], ["Al", 0.2388, 0.12, 0.7363], ["N", 0.4459, 0.0082, 0.5263], ["Al", 0.9142, 0.0106, 0.9461], ["O", 0.0839, 0.8539, 0.5726], ["O", 0.2736, 0.1108, 0.9596], ["O", 0.3741, 0.6106, 0.5697], ["O", 0.7921, 0.7961, 0.6607], ["Al", 0.4705, 0.2595, 0.7218], ["Al", 0.6721, 0.6231, 0.7716], ["O", 0.7625, 0.5386, 0.8927], ["Al", 0.9117, 0.4704, 0.7765], ["O", 0.5619, 0.175, 0.9814], ["N", 0.3638, 0.9076, 0.4531], ["N", 0.7564, 0.4975, 0.7989], ["O", 0.3041, 0.0237, 0.8842], ["N", 0.3993, 0.3901, 0.453], ["Al", 0.4313, 0.2898, 0.4979], ["Al", 0.9337, 0.7025, 0.7207], ["O", 0.1483, 0.9928, 0.7484], ["N", 0.5005, 0.1136, 0.8369], ["Al", 0.0105, 0.7363, 0.8072], ["O", 0.4901, 0.9985, 0.9236], ["N", 0.7114, 0.5529, 0.6282], ["Al", 0.1428, 0.1376, 0.5477], ["O", 0.4741, 0.8482, 0.8462], ["N", 0.7184, 0.0456, 0.6331], ["O", 0.1738, 0.9123, 0.6501], ["O", 0.5568, 0.9539, 0.7751], ["O", 0.9282, 0.6794, 0.8511], ["Al", 0.3158, 0.0356, 0.4912], ["N", 0.1679, 0.3353, 0.9231], ["O", 0.5762, 0.9819, 0.462], ["N", 0.2261, 0.5046, 0.7941], ["O", 0.3446, 0.7618, 0.6728], ["Al", 0.9186, 0.4092, 0.6841], ["N", 0.8441, 0.2402, 0.4951], ["N", 0.8493, 0.0892, 0.864], ["Al", 0.4319, 0.035, 0.792], ["Al", 0.8403, 0.1629, 0.6314], ["Al", 0.1959, 0.7609, 0.6627], ["Al", 0.5943, 0.0793, 0.5055], ["Al", 0.5088, 0.6886, 0.8509], ["Al", 0.0796, 0.5611, 0.667], ["N", 0.9522, 0.0413, 0.6422], ["N", 0.0116, 0.3521, 0.8017], ["N", 0.738, 0.0149, 0.947], ["O", 0.5729, 0.2273, 0.4985], ["N", 0.9508, 0.9549, 0.4869], ["N", 0.9044, 0.9099, 0.9891], ["O", 0.2829, 0.4245, 0.6134], ["Al", 0.216, 0.7186, 0.9347], ["Al", 0.391, 0.5285, 0.7745], ["O", 0.1834, 0.007, 0.515], ["O", 0.7659, 0.7102, 0.7387], ["Al", 0.783, 0.5586, 0.572], ["O", 0.8954, 0.6547, 0.5938], ["Al", 0.4401, 0.6606, 0.7064], ["O", 0.7349, 0.7648, 0.9137], ["O", 0.8258, 0.1769, 0.5779], ["O", 0.6833, 0.3522, 0.5739], ["Al", 0.2409, 0.5669, 0.5879], ["Al", 0.8307, 0.9518, 0.671], ["N", 0.5605, 0.7561, 0.6846], ["Al", 0.0754, 0.6417, 0.5013], ["Al", 0.5217, 0.2498, 0.8736], ["Al", 0.8396, 0.8515, 0.5188], ["N", 0.0581, 0.7597, 0.942], ["N", 0.3954, 0.1442, 0.7549], ["N", 0.6551, 0.6011, 0.5446], ["Al", 0.9812, 0.9764, 0.7545], ["N", 0.1173, 0.5734, 0.5504], ["N", 0.0799, 0.1428, 0.8577], ["Al", 0.2688, 0.0442, 0.6388], ["N", 0.0061, 0.9096, 0.8058], ["N", 0.1945, 0.1238, 0.6809], ["O", 0.533, 0.139, 0.6884], ["Al", 0.6908, 0.1124, 0.8458], ["O", 0.5376, 0.342, 0.8303], ["N", 0.9518, 0.1684, 0.9459], ["Al", 0.0121, 0.2682, 0.7522], ["O", 0.5382, 0.3555, 0.6293], ["O", 0.3197, 0.616, 0.7361], ["O", 0.886, 0.4378, 0.5545], ["N", 0.7754, 0.2238, 0.8123], ["Al", 0.691, 0.3945, 0.6275], ["O", 0.4647, 0.5524, 0.6652], ["Al", 0.0421, 0.4337, 0.5351], ["Al", 0.1527, 0.4922, 0.918], ["Al", 0.9844, 0.9625, 0.5918], ["Al", 0.3004, 0.2657, 0.9409], ["Al", 0.6023, 0.1021, 0.9384], ["Al", 0.6941, 0.8123, 0.7057], ["Al", 0.0427, 0.6952, 0.5798], ["Al", 0.405, 0.42, 0.6477], ["O", 0.361, 0.3497, 0.9845], ["Al", 0.7781, 0.6097, 0.8434], ["O", 0.4021, 0.6151, 0.8233], ["N", 0.1821, 0.6317, 0.8853], ["O", 0.1224, 0.6806, 0.7046], ["O", 0.3571, 0.3229, 0.686], ["Al", 0.6106, 0.8648, 0.817], ["O", 0.5311, 0.7438, 0.6065], ["Al", 0.4236, 0.2628, 0.7991]]}, "definitions": "The barrier for holes is the channel's valence edge less the insulator's, and that for electrons is the insulator's conduction edge less the channel's. By our own rule, the glass's valence edge passes over one filled level for every 20 anions, which in oxides usually puts it 0.2 to 0.7 eV under the highest, and with nitrogen can put it further. Its conduction edge passes over up to as many empty levels that are spread over fewer than ten atoms.", "notes_on_the_results": {"why_null": "Most of this design's stacks have no gap, so charge can cross their interfaces and pin the line-up. The mean barriers are left null, as are those of each stack with no gap."}, "run_times": ["r²SCAN and HSE06 on the channel's crystal in our DFT code (8 atoms): 44 s on 16 vCPUs (Intel Xeon).", "melt, quench and vibrations of the glass with PET-MAD, 6 runs (132 atoms): 2,852 to 2,933 s each on 4 vCPUs (AMD EPYC).", "r²SCAN relaxation of the glass in our DFT code, 6 runs (132 atoms): 133 to 817 s each on 16 vCPUs (AMD EPYC, Intel Xeon).", "levels of the glass in our DFT code, once with HSE06 and twice with dielectric-dependent PBE0, 6 runs (132 atoms): 118 to 254 s each on 16 vCPUs (AMD EPYC, Intel Xeon).", "melt and quench of the insulator on the channel with PET-MAD, 10 runs (268 atoms): 638 to 1,777 s each on 16 vCPUs (AMD EPYC, Intel Xeon).", "r²SCAN relaxation of the stack in our DFT code, 10 runs (268 atoms): 282 to 607 s each on 16 vCPUs (AMD EPYC, Intel Xeon)."]}